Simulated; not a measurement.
{"formula": "Na2CuP2O7", "space_group": "C2/c", "property": "orbital make-up of the electronic states", "method": {"name": "r²SCAN+U (U = 3 eV on Cu), with Löwdin's projections of the states", "program": "our DFT code", "known_error": "In our tests on eleven compounds of Cr to Ni, VASP's U, which acts on other orbitals than our DFT code's, gave the d states 1 to 9 points more of the valence edge, in one made the lowest empty state another band's, and moved the d states' centre up by up to 0.4 eV and the anion's p down by up to 0.6 in the five where those were compared, while another choice of orbitals often changes a share by 10 to 60% of itself."}, "notes": ["Our DFT code projects the states on free atoms' orbitals, made orthogonal by Löwdin's method, and our own script averages over energy, so counts and shares are approximate.", "A shell's centre is the mean energy of the middle 80% of its filled states, over all its element's atoms, and its marks are the means around their 10% and 90% points. Its count includes its share of the bonds, so a formally empty shell has one too.", "What a shell has below the lowest energy that is counted, as in the 2s bands of N, O and F, is left out, so its count can be short.", "Energies are from the valence-band top, and states are counted down to −12 eV. A shell may have gaps between its marks, so its centre is a mean and needn't be a level. Weight in a distant band can pull a mark far out, and the centre too.", "The U lowers the filled states of the shell that it acts on and raises the empty ones, so these figures depend on its size.", "The shares of the highest filled and the lowest empty state are means over any states that are degenerate with them. Those within 0.3 eV can differ, since a flatter band nearby can outweigh that state.", "The rest of the states lies in shells that aren't named, such as most elements' outer s, or in no orbital, as between the atoms. Most metals' empty p shells aren't projected on, so their neighbours' counts and shares take in part of that weight.", "The remaining notes are on the crystal's structure and ground state.", "In our tests on ten oxides and oxychlorides of divalent Cu, the gap in r²SCAN with a U missed measured ones by 0.4 eV on average, and was from 1.0 too narrow to 0.4 too wide.", "r²SCAN+U can choose the wrong magnetic order, or give one to a crystal that really has none."], "caution": "The crystal's structure or ground state is in some doubt; see the notes after the results.", "structure": {"cell": {"a": 14.602, "b": 5.741, "c": 8.003, "beta": 114.71}, "sites": [["Na", "8f", 0.2293, 0.1394, 0.2984], ["Cu", "4a", 0, 0, 0], ["P", "8f", 0.1053, 0.3424, 0.8446], ["O", "4e", 0, 0.5174, 0.25], ["O", "8f", 0.1017, 0.2166, 0.0102], ["O", "8f", 0.1086, 0.1684, 0.7006], ["O", "8f", 0.1892, 0.4838, 0.3984]], "relaxed_in": "r²SCAN+U (U = 3 eV on Cu)", "starting_structure": "a measured one from the Crystallography Open Database"}, "values": {"filled_shells": {"Cu 3d": {"electrons_per_atom": 9.2, "centre_eV": -3.21, "lower_mark_eV": -5.4, "upper_mark_eV": -1.6}, "P 3p": {"electrons_per_atom": 1.1, "centre_eV": -5.19, "lower_mark_eV": -8.3, "upper_mark_eV": -2.3}, "O 2p": {"electrons_per_atom": 5.1, "centre_eV": -2.86, "lower_mark_eV": -6.6, "upper_mark_eV": -0.7}}, "shares_within_0.3_eV_of_the_valence_band_top_percent": {"O 2p": 83, "Cu 3d": 14, "the rest": 3}, "shares_within_0.3_eV_of_the_conduction_band_bottom_percent": {"Cu 3d": 67, "O 2p": 25, "P 3p": 1, "the rest": 6}, "shares_of_the_highest_filled_state_percent": {"O 2p": 83, "Cu 3d": 14, "the rest": 3}, "shares_of_the_lowest_empty_state_percent": {"Cu 3d": 68, "O 2p": 25, "P 3p": 1, "the rest": 6}}, "ground_state": {"method": "r²SCAN+U", "program": "our DFT code", "energy_above_hull_meV_per_atom": 0, "magnetic_order": "antiferromagnetic"}, "notes_on_the_results": {"notes": ["The remaining notes are on the crystal's structure and ground state.", "In rougher runs, whose k-points may differ, another magnetic order has nearly the lowest one's energy, and a gap in r²SCAN+U that is about 0.3 eV narrower.", "The electrons with a U may settle in several states, and this is the lowest that a search found in this cell."]}, "run_times": {"this_property": ["Our DFT code, r²SCAN+U single point with density of states (24 atoms, 100 k-points, 968-point k-mesh for the density of states, spin-polarised): 3.3 min on 16 vCPUs (AMD EPYC)."]}}